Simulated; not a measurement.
{"material": "amorphous Ge₄₆Ga₁₂As₁₁Se₃₁", "nominal_atomic_percent": {"As": 11.0, "Ga": 12.0, "Ge": 46.0, "Se": 31.0}, "how_its_cells_were_made": "A learned potential (a NEP) cooled 6 melts of about 100 atoms (starting temperature 1200 K) at 0.7 K/ps, under 0.3 GPa, and another, PET-MAD, annealed them. VASP, in r²SCAN+rVV10 without spin, then relaxed each glass's atoms and volume at 0 K. The melts were cooled under a load, which was chosen to bring six trial glasses near their measured densities. So fast a quench leaves more disorder than a real glass has, and the composition may really crystallise or unmix.", "cell": "Number 4 of 6. One cell's values scatter about the glass's.", "atoms_in_the_cell": {"As": 11, "Ga": 13, "Ge": 47, "Se": 32}, "structure": {"method": "A learned potential's quench, last relaxed in r²SCAN+rVV10 by our DFT code.", "cubic_cell_side_angstrom": 13.657, "positions_angstrom": {"As": [[12.71, 5.52, 7.59], [11.74, 9.31, 7.5], [5.02, 5.1, 1.82], [4.27, 2.89, 12.9], [9.67, 7.36, 4.58], [10.42, 6.63, 10.42], [10.55, 0.61, 11.32], [13.37, 2.84, 9.33], [8.61, 12.12, 0.31], [3.47, 4.45, 5.42], [10.33, 10.44, 10.96]], "Ga": [[1.29, 5.59, 0.58], [4.81, 9.56, 4.78], [8.57, 6.47, 12.07], [6.08, 13.14, 3.2], [12.33, 3.81, 5.81], [3.72, 8.28, 0.9], [2.56, 12.69, 5.34], [12.33, 2.28, 11.46], [1.28, 8.97, 12.69], [3.63, 1.06, 0.71], [6.78, 0.05, 13.56], [7.22, 3.6, 7.54], [4.9, 9.19, 10.98]], "Ge": [[10.28, 5.7, 8.19], [6.04, 11.46, 10.5], [8.92, 9.69, 3.7], [8.26, 12.07, 2.76], [10.82, 10.32, 0.5], [11.72, 8.72, 9.9], [2.01, 3.8, 12.65], [10.89, 2.46, 0.93], [7.87, 9.23, 7.52], [8.53, 5.59, 1.82], [8.48, 1.26, 10.0], [4.76, 3.43, 3.55], [2.37, 9.19, 4.72], [13.17, 2.02, 1.72], [10.07, 3.96, 2.68], [8.98, 2.36, 4.22], [6.52, 1.78, 4.15], [5.54, 8.4, 6.9], [1.65, 4.14, 10.19], [1.94, 0.87, 6.84], [5.22, 5.88, 6.56], [9.48, 3.33, 8.48], [6.68, 6.33, 3.25], [3.77, 2.53, 6.91], [6.5, 0.19, 11.16], [11.43, 13.06, 5.31], [8.1, 10.14, 9.86], [0.77, 0.68, 9.11], [6.56, 8.82, 3.25], [10.9, 12.49, 9.72], [12.98, 7.56, 6.26], [13.21, 0.5, 3.75], [4.44, 1.53, 10.87], [0.9, 10.12, 2.88], [12.04, 5.01, 3.67], [2.5, 13.64, 10.78], [2.71, 11.18, 10.88], [3.79, 3.27, 9.22], [12.12, 9.56, 2.6], [12.02, 7.45, 4.0], [9.81, 7.83, 6.96], [6.97, 4.2, 0.6], [10.39, 0.1, 0.09], [12.85, 6.78, 10.96], [0.95, 6.34, 9.2], [0.43, 1.95, 13.11], [3.21, 10.73, 8.51]], "Se": [[7.41, 1.95, 1.31], [2.35, 6.95, 2.32], [10.35, 2.35, 6.31], [4.9, 12.68, 1.08], [9.07, 13.15, 8.34], [8.25, 10.84, 5.8], [11.16, 3.96, 12.75], [3.34, 7.63, 12.18], [12.04, 10.76, 4.74], [7.35, 5.29, 5.56], [3.92, 8.41, 8.73], [0.41, 10.44, 11.07], [5.56, 4.97, 8.88], [2.33, 10.31, 0.82], [0.33, 4.19, 2.46], [0.57, 2.22, 5.33], [6.04, 1.6, 6.71], [3.1, 1.8, 2.94], [9.88, 0.16, 3.41], [12.21, 12.33, 0.72], [7.16, 4.54, 11.94], [1.67, 7.27, 5.97], [7.15, 8.02, 10.74], [12.97, 12.53, 8.48], [4.87, 12.04, 5.02], [1.69, 10.75, 6.58], [13.29, 7.28, 13.35], [9.58, 7.2, 0.45], [1.71, 13.6, 13.12], [6.05, 8.67, 0.91], [1.45, 12.62, 3.18], [5.27, 11.9, 8.22]]}}, "density": {"method": "The volume that VASP's r²SCAN+rVV10 gave after the learned potential's quench.", "known_error": "It was about 4% under the measured density in 32 chalcogenide glasses and films.", "g_per_cm3": 5.0}, "thermal_conductivity": {"method": "Calculated by the harmonic theory of Allen and Feldman, in r²SCAN+rVV10 without spin, by our plane-wave PAW DFT code. That relaxed the cell's atoms again at its volume, to 0.003 eV/Å, and found its force constants by perturbation theory, at 420 eV and Γ. They were interpolated to 4×4×4 wavevectors. The long-ranged forces of the Born charges are left out in this cell, where the filled and empty levels at that k-point, which may be a defect's, lie within 0.5 eV, and the levels there are smeared by 0.05 eV. A mode's diffusivity sums its couplings to the others by the heat flux, and we gave that sum's delta function a Gaussian's standard deviation of 0.5 meV, which is four spacings of the lower half of the modes. The modes have Bose–Einstein statistics, and the structure is frozen at every temperature. Anharmonicity, the long free paths of sound waves, any electrons' heat and a film's interfaces are left out.", "known_error": "It usually reads low, and it failed its check on changes. For about 35 chalcogenide glasses and films at room temperature, it gave a median of about 0.75 of the measured value, and 0.6 to 1.15 for eight in ten. Most bulk selenides read about 0.7, as did Ge₂Sb₂Te₅, the best-measured film, while one laboratory's films and two Te-rich glasses mostly read high. It followed the changes among bulk Ge–Ga–Se glasses, but among like tellurides it did worse than assuming none. Other temperatures are unchecked, and many such glasses soften or crystallise below 600 K.", "at_300_k_w_per_m_k": 0.249, "along_x_y_and_z_at_300_k_w_per_m_k": [0.255, 0.233, 0.26], "by_temperature_w_per_m_k": {"100 K": 0.213, "150 K": 0.234, "200 K": 0.242, "250 K": 0.247, "300 K": 0.249, "400 K": 0.252, "500 K": 0.253, "600 K": 0.254}}, "run_times": ["r²SCAN+rVV10 relaxation, perturbation theory and Allen–Feldman sums in our DFT code (103 atoms): 3,271 s on 16 vCPUs (AMD EPYC)."]}